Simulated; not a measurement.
{"material": "amorphous Sn₀.₆Al₀.₄O₁.₈ on 4H-SiC", "family": "amorphous insulators on GaN and silicon carbide", "design": {"channel": "4H-SiC", "host": "Sn", "guest": "Al", "share": 0.4, "nitrogen": 0}, "what": "one periodic stack of amorphous Sn₀.₆Al₀.₄O₁.₈ and 4H-SiC(0001), with two interfaces", "formula": "Al16Sn24C120H24O84Si120", "method": "Quenched from the melt with the learned potential PET-MAD, and partly relaxed in r²SCAN with the channel's inner planes held. The barriers use this stack's line-up, HSE06 edges for the channel, and dielectric-dependent PBE0 edges for the vibrating glass. The channel is two mirrored halves, whose backs are capped with hydrogen and face each other across a gap.", "check_against_measurements": {"summary": "Barriers for holes were compared with 18 photoemission values from three groups, mostly of simple oxides on GaN. A change of insulator within one group's values was 0.63 eV off, against 1.03 eV for predicting no change, but among the metal oxides alone it was hardly better than predicting no change. Barriers for electrons failed the same check (1.6 eV off, no better than no change), and oxynitrides, the interface's own dipole and the other properties are unchecked.", "properties": {"barrier for holes": {"bar": "missed, with an error in a change of 0.63 eV, where 0.5 was allowed and predicting no change gives 1.03", "least_change_taken_as_resolved": "0.65 eV"}}, "failed": {"barrier for electrons": "an error in a change of 1.63 eV, against a bar of 0.50 and 1.60 for predicting no change"}}, "known_limit": "Against 12 measured cases on GaN and SiC, ten of this method's conduction edges were within about 0.8 eV, as often high as low. MgO's was about 3 eV too low, and that of an oxide of Al and Ti 1.5 eV too high. So a change in the barrier for electrons between insulators was no better than predicting none.", "caveats": ["By our own rule, a cell is partly crystallised if its cations' strongest Bragg peak is over half a perfect crystal's. Glassy ones have 0.15 to 0.4 of it, and some lie between.", "The hybrid's gaps of these glasses can miss those of real films by about 2 eV either way. Silica's is 9.9 eV against a measured 8.9 (Afanas'ev and Stesmans, 2000), and MgO's barriers on GaN are 2.3 eV for holes and 0.1 for electrons, against a measured 1.2 and 2.8 (Supardan and colleagues, 2019)."], "quench_ps": 14.1, "partly_crystallised": false, "strongest_bragg_peak_of_the_cations": 0.402, "barriers_ev": {"electrons": -1.959, "holes": 2.783}, "r2scan_gap_at_one_k_point_ev": 0.273, "largest_force_left_ev_angstrom": 0.08, "structure_from_learned_potential": {"lattice_angstrom": [[9.228, 5.328, 0.0], [-9.228, 5.328, 0.0], [0.0, 0.0, 45.537]], "sites_fractional": [["Si", 0.9992, 0.501, 0.6029], ["Si", 0.1743, 0.8391, 0.601], ["Si", 0.0044, 0.003, 0.5999], ["Si", 0.1705, 0.3415, 0.6026], ["Si", 0.3391, 0.6709, 0.6026], ["Si", 0.3418, 0.1723, 0.6019], ["Si", 0.5016, 0.5025, 0.6024], ["Si", 0.6714, 0.8403, 0.6024], ["Si", 0.5032, 0.0054, 0.6025], ["Si", 0.6714, 0.3437, 0.6021], ["Si", 0.8411, 0.6692, 0.6017], ["Si", 0.8391, 0.1709, 0.6023], ["C", 0.1707, 0.6688, 0.5891], ["C", 0.3388, 0.0049, 0.5874], ["C", 0.1722, 0.1724, 0.5889], ["C", 0.3378, 0.5057, 0.5879], ["C", 0.504, 0.8385, 0.5886], ["C", 0.5038, 0.3388, 0.5874], ["C", 0.6711, 0.6714, 0.5897], ["C", 0.8367, 0.0029, 0.5875], ["C", 0.6701, 0.1723, 0.5894], ["C", 0.8367, 0.5038, 0.5868], ["C", 0.0056, 0.8365, 0.5873], ["C", 0.003, 0.3369, 0.5879], ["Si", 0.1672, 0.6665, 0.5472], ["Si", 0.3345, 0.0009, 0.5464], ["Si", 0.1679, 0.1681, 0.547], ["Si", 0.3338, 0.5009, 0.5468], ["Si", 0.5003, 0.8341, 0.5469], ["Si", 0.5006, 0.3343, 0.5465], ["Si", 0.6673, 0.6673, 0.5473], ["Si", 0.8335, 0.0003, 0.5464], ["Si", 0.6672, 0.168, 0.5473], ["Si", 0.8337, 0.5003, 0.5464], ["Si", 0.0008, 0.8334, 0.5462], ["Si", 0.0003, 0.334, 0.5469], ["C", 0.1667, 0.5, 0.5328], ["C", 0.3333, 0.8333, 0.5328], ["C", 0.1667, 1.0, 0.5328], ["C", 0.3333, 0.3333, 0.5328], ["C", 0.5, 0.6667, 0.5328], ["C", 0.5, 0.1667, 0.5328], ["C", 0.6667, 0.5, 0.5328], ["C", 0.8333, 0.8333, 0.5328], ["C", 0.6667, 1.0, 0.5328], ["C", 0.8333, 0.3333, 0.5328], ["C", 0.0, 0.6667, 0.5328], ["C", 0.0, 0.1667, 0.5328], ["Si", 0.1667, 0.5, 0.4912], ["Si", 0.3333, 0.8333, 0.4912], ["Si", 0.1667, 1.0, 0.4912], ["Si", 0.3333, 0.3333, 0.4912], ["Si", 0.5, 0.6667, 0.4912], ["Si", 0.5, 0.1667, 0.4912], ["Si", 0.6667, 0.5, 0.4912], ["Si", 0.8333, 0.8333, 0.4912], ["Si", 0.6667, 1.0, 0.4912], ["Si", 0.8333, 0.3333, 0.4912], ["Si", 0.0, 0.6667, 0.4912], ["Si", 0.0, 0.1667, 0.4912], ["C", 0.1667, 0.6667, 0.4774], ["C", 0.3333, 0.0, 0.4774], ["C", 0.1667, 0.1667, 0.4774], ["C", 0.3333, 0.5, 0.4774], ["C", 0.5, 0.8333, 0.4774], ["C", 0.5, 0.3333, 0.4774], ["C", 0.6667, 0.6667, 0.4774], ["C", 0.8333, 0.0, 0.4774], ["C", 0.6667, 0.1667, 0.4774], ["C", 0.8333, 0.5, 0.4774], ["C", 0.0, 0.8333, 0.4774], ["C", 0.0, 0.3333, 0.4774], ["Si", 0.1667, 0.6667, 0.4359], ["Si", 0.3333, 0.0, 0.4359], ["Si", 0.1667, 0.1667, 0.4359], ["Si", 0.3333, 0.5, 0.4359], ["Si", 0.5, 0.8333, 0.4359], ["Si", 0.5, 0.3333, 0.4359], ["Si", 0.6667, 0.6667, 0.4359], ["Si", 0.8333, 0.0, 0.4359], ["Si", 0.6667, 0.1667, 0.4359], ["Si", 0.8333, 0.5, 0.4359], ["Si", 0.0, 0.8333, 0.4359], ["Si", 0.0, 0.3333, 0.4359], ["C", 1.0, 0.5, 0.4222], ["C", 0.1667, 0.8333, 0.4222], ["C", 0.0, 0.0, 0.4222], ["C", 0.1667, 0.3333, 0.4222], ["C", 0.3333, 0.6667, 0.4222], ["C", 0.3333, 0.1667, 0.4222], ["C", 0.5, 0.5, 0.4222], ["C", 0.6667, 0.8333, 0.4222], ["C", 0.5, 1.0, 0.4222], ["C", 0.6667, 0.3333, 0.4222], ["C", 0.8333, 0.6667, 0.4222], ["C", 0.8333, 0.1667, 0.4222], ["Si", 1.0, 0.5, 0.3806], ["Si", 0.1667, 0.8333, 0.3806], ["Si", 0.0, 0.0, 0.3806], ["Si", 0.1667, 0.3333, 0.3806], ["Si", 0.3333, 0.6667, 0.3806], ["Si", 0.3333, 0.1667, 0.3806], ["Si", 0.5, 0.5, 0.3806], ["Si", 0.6667, 0.8333, 0.3806], ["Si", 0.5, 1.0, 0.3806], ["Si", 0.6667, 0.3333, 0.3806], ["Si", 0.8333, 0.6667, 0.3806], ["Si", 0.8333, 0.1667, 0.3806], ["C", 0.1667, 0.6667, 0.3668], ["C", 0.3333, 0.0, 0.3668], ["C", 0.1667, 0.1667, 0.3668], ["C", 0.3333, 0.5, 0.3668], ["C", 0.5, 0.8333, 0.3668], ["C", 0.5, 0.3333, 0.3668], ["C", 0.6667, 0.6667, 0.3668], ["C", 0.8333, 0.0, 0.3668], ["C", 0.6667, 0.1667, 0.3668], ["C", 0.8333, 0.5, 0.3668], ["C", 0.0, 0.8333, 0.3668], ["C", 0.0, 0.3333, 0.3668], ["H", 0.1667, 0.6667, 0.3433], ["H", 0.3333, 0.0, 0.3433], ["H", 0.1667, 0.1667, 0.3433], ["H", 0.3333, 0.5, 0.3433], ["H", 0.5, 0.8333, 0.3433], ["H", 0.5, 0.3333, 0.3433], ["H", 0.6667, 0.6667, 0.3433], ["H", 0.8333, 0.0, 0.3433], ["H", 0.6667, 0.1667, 0.3433], ["H", 0.8333, 0.5, 0.3433], ["H", 0.0, 0.8333, 0.3433], ["H", 0.0, 0.3333, 0.3433], ["Si", 0.9976, 0.5019, 0.0001], ["Si", 0.1619, 0.833, 0.9985], ["Si", 0.0011, 0.0034, 0.9989], ["Si", 0.1648, 0.3352, 0.9993], ["Si", 0.3301, 0.6675, 0.9983], ["Si", 0.3312, 0.1669, 0.9998], ["Si", 0.4968, 0.502, 0.9998], ["Si", 0.6662, 0.837, 0.9986], ["Si", 0.499, 0.0021, 0.9992], ["Si", 0.6603, 0.3327, 0.9997], ["Si", 0.8289, 0.6666, 0.9998], ["Si", 0.8313, 0.1673, 0.9995], ["C", 0.1642, 0.669, 0.0134], ["C", 0.3296, 0.9984, 0.013], ["C", 0.1663, 0.1688, 0.0135], ["C", 0.3313, 0.5023, 0.0136], ["C", 0.4978, 0.8346, 0.0128], ["C", 0.4959, 0.334, 0.0141], ["C", 0.665, 0.669, 0.0134], ["C", 0.8339, 0.0015, 0.0135], ["C", 0.6643, 0.1682, 0.0139], ["C", 0.8295, 0.4999, 0.0133], ["C", 0.997, 0.8332, 0.0131], ["C", 0.9978, 0.3353, 0.0136], ["Si", 0.1666, 0.6674, 0.0548], ["Si", 0.3326, 0.9993, 0.0548], ["Si", 0.1667, 0.1672, 0.0549], ["Si", 0.333, 0.5005, 0.0548], ["Si", 0.4996, 0.8335, 0.0545], ["Si", 0.4989, 0.3332, 0.0552], ["Si", 0.6667, 0.6675, 0.0549], ["Si", 0.8335, 0.0001, 0.0547], ["Si", 0.6663, 0.1669, 0.055], ["Si", 0.8326, 0.4997, 0.055], ["Si", 0.9995, 0.8333, 0.0548], ["Si", 0.9996, 0.3337, 0.0549], ["C", 0.1667, 0.5, 0.069], ["C", 0.3333, 0.8333, 0.069], ["C", 0.1667, 1.0, 0.069], ["C", 0.3333, 0.3333, 0.069], ["C", 0.5, 0.6667, 0.069], ["C", 0.5, 0.1667, 0.069], ["C", 0.6667, 0.5, 0.069], ["C", 0.8333, 0.8333, 0.069], ["C", 0.6667, 1.0, 0.069], ["C", 0.8333, 0.3333, 0.069], ["C", 0.0, 0.6667, 0.069], ["C", 0.0, 0.1667, 0.069], ["Si", 0.1667, 0.5, 0.1106], ["Si", 0.3333, 0.8333, 0.1106], ["Si", 0.1667, 1.0, 0.1106], ["Si", 0.3333, 0.3333, 0.1106], ["Si", 0.5, 0.6667, 0.1106], ["Si", 0.5, 0.1667, 0.1106], ["Si", 0.6667, 0.5, 0.1106], ["Si", 0.8333, 0.8333, 0.1106], ["Si", 0.6667, 1.0, 0.1106], ["Si", 0.8333, 0.3333, 0.1106], ["Si", 0.0, 0.6667, 0.1106], ["Si", 0.0, 0.1667, 0.1106], ["C", 0.1667, 0.6667, 0.1244], ["C", 0.3333, 0.0, 0.1244], ["C", 0.1667, 0.1667, 0.1244], ["C", 0.3333, 0.5, 0.1244], ["C", 0.5, 0.8333, 0.1244], ["C", 0.5, 0.3333, 0.1244], ["C", 0.6667, 0.6667, 0.1244], ["C", 0.8333, 0.0, 0.1244], ["C", 0.6667, 0.1667, 0.1244], ["C", 0.8333, 0.5, 0.1244], ["C", 0.0, 0.8333, 0.1244], ["C", 0.0, 0.3333, 0.1244], ["Si", 0.1667, 0.6667, 0.1659], ["Si", 0.3333, 0.0, 0.1659], ["Si", 0.1667, 0.1667, 0.1659], ["Si", 0.3333, 0.5, 0.1659], ["Si", 0.5, 0.8333, 0.1659], ["Si", 0.5, 0.3333, 0.1659], ["Si", 0.6667, 0.6667, 0.1659], ["Si", 0.8333, 0.0, 0.1659], ["Si", 0.6667, 0.1667, 0.1659], ["Si", 0.8333, 0.5, 0.1659], ["Si", 0.0, 0.8333, 0.1659], ["Si", 0.0, 0.3333, 0.1659], ["C", 1.0, 0.5, 0.1796], ["C", 0.1667, 0.8333, 0.1796], ["C", 0.0, 0.0, 0.1796], ["C", 0.1667, 0.3333, 0.1796], ["C", 0.3333, 0.6667, 0.1796], ["C", 0.3333, 0.1667, 0.1796], ["C", 0.5, 0.5, 0.1796], ["C", 0.6667, 0.8333, 0.1796], ["C", 0.5, 1.0, 0.1796], ["C", 0.6667, 0.3333, 0.1796], ["C", 0.8333, 0.6667, 0.1796], ["C", 0.8333, 0.1667, 0.1796], ["Si", 1.0, 0.5, 0.2212], ["Si", 0.1667, 0.8333, 0.2212], ["Si", 0.0, 0.0, 0.2212], ["Si", 0.1667, 0.3333, 0.2212], ["Si", 0.3333, 0.6667, 0.2212], ["Si", 0.3333, 0.1667, 0.2212], ["Si", 0.5, 0.5, 0.2212], ["Si", 0.6667, 0.8333, 0.2212], ["Si", 0.5, 1.0, 0.2212], ["Si", 0.6667, 0.3333, 0.2212], ["Si", 0.8333, 0.6667, 0.2212], ["Si", 0.8333, 0.1667, 0.2212], ["C", 0.1667, 0.6667, 0.235], ["C", 0.3333, 0.0, 0.235], ["C", 0.1667, 0.1667, 0.235], ["C", 0.3333, 0.5, 0.235], ["C", 0.5, 0.8333, 0.235], ["C", 0.5, 0.3333, 0.235], ["C", 0.6667, 0.6667, 0.235], ["C", 0.8333, 0.0, 0.235], ["C", 0.6667, 0.1667, 0.235], ["C", 0.8333, 0.5, 0.235], ["C", 0.0, 0.8333, 0.235], ["C", 0.0, 0.3333, 0.235], ["H", 0.1667, 0.6667, 0.2585], ["H", 0.3333, 0.0, 0.2585], ["H", 0.1667, 0.1667, 0.2585], ["H", 0.3333, 0.5, 0.2585], ["H", 0.5, 0.8333, 0.2585], ["H", 0.5, 0.3333, 0.2585], ["H", 0.6667, 0.6667, 0.2585], ["H", 0.8333, 0.0, 0.2585], ["H", 0.6667, 0.1667, 0.2585], ["H", 0.8333, 0.5, 0.2585], ["H", 0.0, 0.8333, 0.2585], ["H", 0.0, 0.3333, 0.2585], ["O", 0.3438, 0.0374, 0.9147], ["O", 0.9796, 0.4967, 0.6377], ["Sn", 0.4013, 0.823, 0.8458], ["O", 0.3929, 0.805, 0.7997], ["O", 0.7699, 0.0179, 0.7555], ["Sn", 0.1645, 0.0097, 0.7555], ["Sn", 0.0159, 0.1934, 0.8926], ["O", 0.8685, 0.0115, 0.9142], ["O", 0.1788, 0.5311, 0.696], ["O", 0.8368, 0.5231, 0.7376], ["Sn", 0.6878, 0.009, 0.9375], ["O", 0.7043, 0.0065, 0.6914], ["O", 0.3216, 0.4936, 0.9134], ["O", 0.79, 0.8808, 0.8606], ["Sn", 0.815, 0.675, 0.7114], ["Sn", 0.1666, 0.4925, 0.9386], ["Al", 0.6639, 0.7361, 0.838], ["Al", 0.5074, 0.357, 0.661], ["O", 0.8262, 0.1638, 0.9644], ["O", 0.371, 0.1788, 0.6373], ["O", 0.1744, 0.3575, 0.6377], ["O", 0.3078, 0.7191, 0.8816], ["O", 0.202, 0.0207, 0.6821], ["O", 0.3395, 0.2404, 0.841], ["O", 0.3591, 0.6774, 0.6393], ["O", 0.5751, 0.885, 0.9042], ["Al", 0.1228, 0.5774, 0.8694], ["O", 0.5343, 0.3305, 0.7373], ["Sn", 0.9846, 0.6633, 0.9353], ["O", 0.822, 0.1267, 0.8077], ["O", 0.37, 0.0093, 0.8511], ["O", 0.688, 0.718, 0.7375], ["Sn", 0.5168, 0.8533, 0.6676], ["O", 0.0047, 0.5168, 0.7824], ["Sn", 0.8656, 0.027, 0.6644], ["O", 0.9982, 0.9898, 0.636], ["O", 0.6611, 0.6714, 0.9085], ["O", 0.6369, 0.3296, 0.964], ["O", 0.6743, 0.8605, 0.639], ["O", 0.0948, 0.6013, 0.9097], ["O", 0.1746, 0.704, 0.7422], ["Al", 0.5016, 0.6751, 0.7311], ["O", 0.4826, 0.8251, 0.742], ["Sn", 0.9689, 0.2042, 0.7762], ["Al", 0.8054, 0.053, 0.8452], ["Al", 0.5024, 0.1642, 0.7536], ["O", 0.9398, 0.2858, 0.7382], ["O", 0.985, 0.3314, 0.9161], ["O", 0.3357, 0.1531, 0.9636], ["O", 0.862, 0.8411, 0.6825], ["O", 0.1474, 0.416, 0.8637], ["Sn", 0.012, 0.501, 0.7194], ["O", 0.8644, 0.6691, 0.6373], ["O", 0.5287, 0.0978, 0.7878], ["Sn", 0.1872, 0.3059, 0.8344], ["Sn", 0.6101, 0.9573, 0.7897], ["O", 0.6209, 0.2882, 0.8658], ["O", 0.3152, 0.6626, 0.9629], ["O", 0.3763, 0.8958, 0.6887], ["O", 0.8791, 0.6972, 0.7893], ["Al", 0.8474, 0.5296, 0.777], ["O", 0.1599, 0.3365, 0.9641], ["O", 0.6812, 0.8089, 0.8003], ["O", 0.8221, 0.6533, 0.963], ["O", 0.3967, 0.5068, 0.7458], ["Al", 0.4991, 0.1655, 0.9415], ["Sn", 0.3653, 0.0926, 0.813], ["Al", 0.8239, 0.8411, 0.8986], ["Sn", 0.8336, 0.8356, 0.7707], ["O", 0.3459, 0.3442, 0.6828], ["O", 0.8425, 0.161, 0.6374], ["O", 0.5119, 0.2141, 0.6826], ["O", 0.3529, 0.2007, 0.7779], ["O", 0.7114, 0.3946, 0.7984], ["O", 0.9187, 0.4777, 0.8624], ["O", 0.4903, 0.9968, 0.6391], ["Sn", 0.1599, 0.0163, 0.9348], ["O", 0.6951, 0.5978, 0.8453], ["O", 0.4993, 0.5089, 0.9643], ["O", 0.4981, 0.3134, 0.9166], ["O", 0.835, 0.374, 0.6916], ["O", 0.1838, 0.1559, 0.9005], ["O", 0.8305, 0.1786, 0.8725], ["Sn", 0.4676, 0.6777, 0.898], ["O", 0.0044, 0.515, 0.9637], ["O", 0.645, 0.1779, 0.7312], ["O", 0.4888, 0.6795, 0.8521], ["O", 0.6087, 0.9662, 0.8353], ["Al", 0.1915, 0.177, 0.6939], ["O", 0.4898, 0.4899, 0.6381], ["Sn", 0.302, 0.4984, 0.6685], ["O", 0.0162, 0.0086, 0.9635], ["Al", 0.377, 0.0478, 0.666], ["O", 0.8024, 0.5012, 0.9152], ["O", 0.3417, 0.0051, 0.7395], ["O", 0.2188, 0.1932, 0.7325], ["Al", 0.3812, 0.3416, 0.7484], ["O", 0.1452, 0.8322, 0.9613], ["O", 0.4795, 0.6738, 0.6908], ["Al", 0.7693, 0.1225, 0.7238], ["Sn", 0.175, 0.7078, 0.7901], ["O", 0.0162, 0.1264, 0.8489], ["O", 0.9737, 0.6589, 0.6873], ["O", 0.6469, 0.1654, 0.9194], ["Al", 0.6551, 0.3272, 0.7083], ["O", 0.1904, 0.8596, 0.6368], ["O", 0.678, 0.4926, 0.6862], ["O", 0.6666, 0.8449, 0.9632], ["O", 0.9784, 0.8534, 0.7372], ["Al", 0.341, 0.8461, 0.7269], ["Sn", 0.7995, 0.3234, 0.8956], ["Sn", 0.6343, 0.5027, 0.9362], ["O", 0.6746, 0.3737, 0.6375], ["Al", 0.8424, 0.4944, 0.6606], ["O", 0.5084, 0.0191, 0.9633], ["Sn", 0.7464, 0.454, 0.8393], ["Sn", 0.0314, 0.8425, 0.6623], ["O", 0.0126, 0.0369, 0.7792], ["Sn", 0.3999, 0.1845, 0.8817], ["O", 0.985, 0.8318, 0.9119], ["O", 0.1953, 0.9145, 0.7927], ["O", 0.0224, 0.1578, 0.6897], ["O", 0.1632, 0.3409, 0.7932], ["O", 0.1754, 0.6836, 0.8346]]}, "structure_after_r2scan": {"lattice_angstrom": [[9.228, 5.328, 0.0], [-9.228, 5.328, 0.0], [0.0, 0.0, 45.537]], "sites_fractional": [["Si", 0.9978, 0.4973, 0.6029], ["Si", 0.1739, 0.8364, 0.6011], ["Si", 0.0028, 0.9991, 0.6001], ["Si", 0.1682, 0.3366, 0.6026], ["Si", 0.3372, 0.6669, 0.6024], ["Si", 0.3397, 0.1682, 0.6016], ["Si", 0.4993, 0.4981, 0.6026], ["Si", 0.6699, 0.8362, 0.6022], ["Si", 0.5018, 0.0015, 0.6024], ["Si", 0.6694, 0.3389, 0.6017], ["Si", 0.8391, 0.6652, 0.6016], ["Si", 0.8378, 0.1674, 0.6026], ["C", 0.1693, 0.6661, 0.5895], ["C", 0.3377, 0.0017, 0.5875], ["C", 0.1703, 0.1684, 0.5891], ["C", 0.3359, 0.5018, 0.5883], ["C", 0.5027, 0.8349, 0.5888], ["C", 0.5021, 0.3353, 0.5876], ["C", 0.6693, 0.6674, 0.5901], ["C", 0.8356, 0.9997, 0.5878], ["C", 0.6691, 0.1688, 0.5897], ["C", 0.8352, 0.5003, 0.587], ["C", 0.0044, 0.8332, 0.5877], ["C", 0.0016, 0.3336, 0.5882], ["Si", 0.1669, 0.6659, 0.5471], ["Si", 0.3343, 0.0004, 0.5463], ["Si", 0.1675, 0.1673, 0.5469], ["Si", 0.3335, 0.5002, 0.5467], ["Si", 0.5003, 0.8335, 0.5468], ["Si", 0.5003, 0.3338, 0.5465], ["Si", 0.6669, 0.6665, 0.5472], ["Si", 0.8335, 0.9999, 0.5464], ["Si", 0.6671, 0.1672, 0.5472], ["Si", 0.8335, 0.4997, 0.5463], ["Si", 0.0007, 0.8328, 0.5463], ["Si", 0.0, 0.3334, 0.5469], ["C", 0.1667, 0.5, 0.5328], ["C", 0.3333, 0.8333, 0.5328], ["C", 0.1667, 1.0, 0.5328], ["C", 0.3333, 0.3333, 0.5328], ["C", 0.5, 0.6667, 0.5328], ["C", 0.5, 0.1667, 0.5328], ["C", 0.6667, 0.5, 0.5328], ["C", 0.8333, 0.8333, 0.5328], ["C", 0.6667, 1.0, 0.5328], ["C", 0.8333, 0.3333, 0.5328], ["C", 0.0, 0.6667, 0.5328], ["C", 0.0, 0.1667, 0.5328], ["Si", 0.1667, 0.5, 0.4912], ["Si", 0.3333, 0.8333, 0.4912], ["Si", 0.1667, 1.0, 0.4912], ["Si", 0.3333, 0.3333, 0.4912], ["Si", 0.5, 0.6667, 0.4912], ["Si", 0.5, 0.1667, 0.4912], ["Si", 0.6667, 0.5, 0.4912], ["Si", 0.8333, 0.8333, 0.4912], ["Si", 0.6667, 1.0, 0.4912], ["Si", 0.8333, 0.3333, 0.4912], ["Si", 0.0, 0.6667, 0.4912], ["Si", 0.0, 0.1667, 0.4912], ["C", 0.1667, 0.6667, 0.4774], ["C", 0.3333, 0.0, 0.4774], ["C", 0.1667, 0.1667, 0.4774], ["C", 0.3333, 0.5, 0.4774], ["C", 0.5, 0.8333, 0.4774], ["C", 0.5, 0.3333, 0.4774], ["C", 0.6667, 0.6667, 0.4774], ["C", 0.8333, 0.0, 0.4774], ["C", 0.6667, 0.1667, 0.4774], ["C", 0.8333, 0.5, 0.4774], ["C", 0.0, 0.8333, 0.4774], ["C", 0.0, 0.3333, 0.4774], ["Si", 0.1667, 0.6667, 0.4359], ["Si", 0.3333, 0.0, 0.4359], ["Si", 0.1667, 0.1667, 0.4359], ["Si", 0.3333, 0.5, 0.4359], ["Si", 0.5, 0.8333, 0.4359], ["Si", 0.5, 0.3333, 0.4359], ["Si", 0.6667, 0.6667, 0.4359], ["Si", 0.8333, 0.0, 0.4359], ["Si", 0.6667, 0.1667, 0.4359], ["Si", 0.8333, 0.5, 0.4359], ["Si", 0.0, 0.8333, 0.4359], ["Si", 0.0, 0.3333, 0.4359], ["C", 1.0, 0.5, 0.4222], ["C", 0.1667, 0.8333, 0.4222], ["C", 0.0, 0.0, 0.4222], ["C", 0.1667, 0.3333, 0.4222], ["C", 0.3333, 0.6667, 0.4222], ["C", 0.3333, 0.1667, 0.4222], ["C", 0.5, 0.5, 0.4222], ["C", 0.6667, 0.8333, 0.4222], ["C", 0.5, 1.0, 0.4222], ["C", 0.6667, 0.3333, 0.4222], ["C", 0.8333, 0.6667, 0.4222], ["C", 0.8333, 0.1667, 0.4222], ["Si", 1.0, 0.5, 0.3806], ["Si", 0.1667, 0.8333, 0.3806], ["Si", 0.0, 0.0, 0.3806], ["Si", 0.1667, 0.3333, 0.3806], ["Si", 0.3333, 0.6667, 0.3806], ["Si", 0.3333, 0.1667, 0.3806], ["Si", 0.5, 0.5, 0.3806], ["Si", 0.6667, 0.8333, 0.3806], ["Si", 0.5, 1.0, 0.3806], ["Si", 0.6667, 0.3333, 0.3806], ["Si", 0.8333, 0.6667, 0.3806], ["Si", 0.8333, 0.1667, 0.3806], ["C", 0.1667, 0.6667, 0.3668], ["C", 0.3333, 0.0, 0.3668], ["C", 0.1667, 0.1667, 0.3668], ["C", 0.3333, 0.5, 0.3668], ["C", 0.5, 0.8333, 0.3668], ["C", 0.5, 0.3333, 0.3668], ["C", 0.6667, 0.6667, 0.3668], ["C", 0.8333, 0.0, 0.3668], ["C", 0.6667, 0.1667, 0.3668], ["C", 0.8333, 0.5, 0.3668], ["C", 0.0, 0.8333, 0.3668], ["C", 0.0, 0.3333, 0.3668], ["H", 0.1667, 0.6667, 0.3433], ["H", 0.3333, 0.0, 0.3433], ["H", 0.1667, 0.1667, 0.3433], ["H", 0.3333, 0.5, 0.3433], ["H", 0.5, 0.8333, 0.3433], ["H", 0.5, 0.3333, 0.3433], ["H", 0.6667, 0.6667, 0.3433], ["H", 0.8333, 0.0, 0.3433], ["H", 0.6667, 0.1667, 0.3433], ["H", 0.8333, 0.5, 0.3433], ["H", 0.0, 0.8333, 0.3433], ["H", 0.0, 0.3333, 0.3433], ["Si", 0.9966, 0.4989, 0.0006], ["Si", 0.1609, 0.8302, 0.9991], ["Si", 0.9998, 0.0006, 0.9992], ["Si", 0.1637, 0.332, 0.9997], ["Si", 0.3291, 0.6645, 0.9986], ["Si", 0.3304, 0.1643, 0.0002], ["Si", 0.4958, 0.4992, 0.0001], ["Si", 0.6647, 0.8336, 0.9991], ["Si", 0.4979, 0.9992, 0.9998], ["Si", 0.6593, 0.3297, 0.0002], ["Si", 0.8278, 0.6636, 0.0001], ["Si", 0.8302, 0.1645, 0.9997], ["C", 0.1635, 0.6664, 0.0134], ["C", 0.329, 0.9962, 0.0131], ["C", 0.1655, 0.1662, 0.0135], ["C", 0.3304, 0.4996, 0.0136], ["C", 0.4966, 0.8318, 0.0128], ["C", 0.4953, 0.3317, 0.0141], ["C", 0.6641, 0.6663, 0.0133], ["C", 0.8327, 0.9989, 0.0135], ["C", 0.6635, 0.1658, 0.0139], ["C", 0.8287, 0.4972, 0.0133], ["C", 0.9959, 0.8308, 0.013], ["C", 0.9968, 0.3325, 0.0135], ["Si", 0.1665, 0.6671, 0.055], ["Si", 0.3323, 0.9987, 0.055], ["Si", 0.1667, 0.1669, 0.055], ["Si", 0.3329, 0.5, 0.0549], ["Si", 0.4992, 0.8328, 0.0547], ["Si", 0.4987, 0.3328, 0.0553], ["Si", 0.6664, 0.667, 0.055], ["Si", 0.8334, 0.9997, 0.0549], ["Si", 0.6662, 0.1666, 0.0552], ["Si", 0.8324, 0.4991, 0.0551], ["Si", 0.999, 0.8327, 0.0549], ["Si", 0.9993, 0.3331, 0.055], ["C", 0.1667, 0.5, 0.069], ["C", 0.3333, 0.8333, 0.069], ["C", 0.1667, 1.0, 0.069], ["C", 0.3333, 0.3333, 0.069], ["C", 0.5, 0.6667, 0.069], ["C", 0.5, 0.1667, 0.069], ["C", 0.6667, 0.5, 0.069], ["C", 0.8333, 0.8333, 0.069], ["C", 0.6667, 1.0, 0.069], ["C", 0.8333, 0.3333, 0.069], ["C", 0.0, 0.6667, 0.069], ["C", 0.0, 0.1667, 0.069], ["Si", 0.1667, 0.5, 0.1106], ["Si", 0.3333, 0.8333, 0.1106], ["Si", 0.1667, 1.0, 0.1106], ["Si", 0.3333, 0.3333, 0.1106], ["Si", 0.5, 0.6667, 0.1106], ["Si", 0.5, 0.1667, 0.1106], ["Si", 0.6667, 0.5, 0.1106], ["Si", 0.8333, 0.8333, 0.1106], ["Si", 0.6667, 1.0, 0.1106], ["Si", 0.8333, 0.3333, 0.1106], ["Si", 0.0, 0.6667, 0.1106], ["Si", 0.0, 0.1667, 0.1106], ["C", 0.1667, 0.6667, 0.1244], ["C", 0.3333, 0.0, 0.1244], ["C", 0.1667, 0.1667, 0.1244], ["C", 0.3333, 0.5, 0.1244], ["C", 0.5, 0.8333, 0.1244], ["C", 0.5, 0.3333, 0.1244], ["C", 0.6667, 0.6667, 0.1244], ["C", 0.8333, 0.0, 0.1244], ["C", 0.6667, 0.1667, 0.1244], ["C", 0.8333, 0.5, 0.1244], ["C", 0.0, 0.8333, 0.1244], ["C", 0.0, 0.3333, 0.1244], ["Si", 0.1667, 0.6667, 0.1659], ["Si", 0.3333, 0.0, 0.1659], ["Si", 0.1667, 0.1667, 0.1659], ["Si", 0.3333, 0.5, 0.1659], ["Si", 0.5, 0.8333, 0.1659], ["Si", 0.5, 0.3333, 0.1659], ["Si", 0.6667, 0.6667, 0.1659], ["Si", 0.8333, 0.0, 0.1659], ["Si", 0.6667, 0.1667, 0.1659], ["Si", 0.8333, 0.5, 0.1659], ["Si", 0.0, 0.8333, 0.1659], ["Si", 0.0, 0.3333, 0.1659], ["C", 1.0, 0.5, 0.1796], ["C", 0.1667, 0.8333, 0.1796], ["C", 0.0, 0.0, 0.1796], ["C", 0.1667, 0.3333, 0.1796], ["C", 0.3333, 0.6667, 0.1796], ["C", 0.3333, 0.1667, 0.1796], ["C", 0.5, 0.5, 0.1796], ["C", 0.6667, 0.8333, 0.1796], ["C", 0.5, 1.0, 0.1796], ["C", 0.6667, 0.3333, 0.1796], ["C", 0.8333, 0.6667, 0.1796], ["C", 0.8333, 0.1667, 0.1796], ["Si", 1.0, 0.5, 0.2212], ["Si", 0.1667, 0.8333, 0.2212], ["Si", 0.0, 0.0, 0.2212], ["Si", 0.1667, 0.3333, 0.2212], ["Si", 0.3333, 0.6667, 0.2212], ["Si", 0.3333, 0.1667, 0.2212], ["Si", 0.5, 0.5, 0.2212], ["Si", 0.6667, 0.8333, 0.2212], ["Si", 0.5, 1.0, 0.2212], ["Si", 0.6667, 0.3333, 0.2212], ["Si", 0.8333, 0.6667, 0.2212], ["Si", 0.8333, 0.1667, 0.2212], ["C", 0.1667, 0.6667, 0.235], ["C", 0.3333, 0.0, 0.235], ["C", 0.1667, 0.1667, 0.235], ["C", 0.3333, 0.5, 0.235], ["C", 0.5, 0.8333, 0.235], ["C", 0.5, 0.3333, 0.235], ["C", 0.6667, 0.6667, 0.235], ["C", 0.8333, 0.0, 0.235], ["C", 0.6667, 0.1667, 0.235], ["C", 0.8333, 0.5, 0.235], ["C", 0.0, 0.8333, 0.235], ["C", 0.0, 0.3333, 0.235], ["H", 0.1667, 0.6667, 0.2585], ["H", 0.3333, 0.0, 0.2585], ["H", 0.1667, 0.1667, 0.2585], ["H", 0.3333, 0.5, 0.2585], ["H", 0.5, 0.8333, 0.2585], ["H", 0.5, 0.3333, 0.2585], ["H", 0.6667, 0.6667, 0.2585], ["H", 0.8333, 0.0, 0.2585], ["H", 0.6667, 0.1667, 0.2585], ["H", 0.8333, 0.5, 0.2585], ["H", 0.0, 0.8333, 0.2585], ["H", 0.0, 0.3333, 0.2585], ["O", 0.3421, 0.0308, 0.9148], ["O", 0.9774, 0.49, 0.6378], ["Sn", 0.4012, 0.8128, 0.8462], ["O", 0.3918, 0.7899, 0.8001], ["O", 0.7669, 0.0056, 0.7553], ["Sn", 0.1611, 0.9948, 0.7552], ["Sn", 0.0107, 0.1811, 0.8937], ["O", 0.862, 0.0013, 0.9147], ["O", 0.1794, 0.5139, 0.6966], ["O", 0.8414, 0.514, 0.7378], ["Sn", 0.682, 0.0017, 0.9386], ["O", 0.6991, 0.9937, 0.6914], ["O", 0.3179, 0.4865, 0.9136], ["O", 0.7882, 0.8711, 0.861], ["Sn", 0.8117, 0.6617, 0.7111], ["Sn", 0.1649, 0.4866, 0.9394], ["Al", 0.6623, 0.7255, 0.8385], ["Al", 0.5003, 0.3414, 0.6603], ["O", 0.8239, 0.1594, 0.9644], ["O", 0.3667, 0.1713, 0.6373], ["O", 0.1705, 0.3471, 0.6381], ["O", 0.3069, 0.7124, 0.8821], ["O", 0.1956, 0.0084, 0.6828], ["O", 0.3339, 0.2282, 0.8413], ["O", 0.3565, 0.6702, 0.6395], ["O", 0.5721, 0.8783, 0.9049], ["Al", 0.1217, 0.5702, 0.8698], ["O", 0.5318, 0.3167, 0.7372], ["Sn", 0.9831, 0.6569, 0.9358], ["O", 0.8219, 0.1136, 0.8078], ["O", 0.3713, 0.0015, 0.8511], ["O", 0.6839, 0.7019, 0.7378], ["Sn", 0.5121, 0.8432, 0.6667], ["O", 0.0034, 0.5056, 0.7852], ["Sn", 0.8601, 0.0171, 0.6639], ["O", 0.9948, 0.9822, 0.6365], ["O", 0.6589, 0.6634, 0.909], ["O", 0.635, 0.3241, 0.964], ["O", 0.672, 0.8531, 0.6393], ["O", 0.0922, 0.5939, 0.9097], ["O", 0.1725, 0.6889, 0.7426], ["Al", 0.498, 0.6617, 0.7307], ["O", 0.4795, 0.8112, 0.7426], ["Sn", 0.9661, 0.1898, 0.7758], ["Al", 0.8032, 0.0433, 0.8456], ["Al", 0.4999, 0.1507, 0.7534], ["O", 0.936, 0.2747, 0.7385], ["O", 0.9844, 0.3246, 0.9161], ["O", 0.3351, 0.1482, 0.9637], ["O", 0.8582, 0.8297, 0.6832], ["O", 0.148, 0.4112, 0.8631], ["Sn", 0.009, 0.4895, 0.7174], ["O", 0.8615, 0.6613, 0.6376], ["O", 0.5263, 0.0835, 0.7877], ["Sn", 0.183, 0.2952, 0.8351], ["Sn", 0.6071, 0.9432, 0.7894], ["O", 0.618, 0.2795, 0.8656], ["O", 0.3141, 0.6577, 0.9629], ["O", 0.3716, 0.8824, 0.6888], ["O", 0.8744, 0.6828, 0.7897], ["Al", 0.8474, 0.5167, 0.7772], ["O", 0.1583, 0.331, 0.9643], ["O", 0.6793, 0.7969, 0.8005], ["O", 0.8204, 0.647, 0.963], ["O", 0.3956, 0.494, 0.7462], ["Al", 0.4976, 0.1603, 0.9422], ["Sn", 0.3633, 0.0817, 0.813], ["Al", 0.8216, 0.8321, 0.8993], ["Sn", 0.8298, 0.8202, 0.7706], ["O", 0.341, 0.3319, 0.6834], ["O", 0.8402, 0.1554, 0.6379], ["O", 0.5043, 0.1991, 0.6824], ["O", 0.3523, 0.1877, 0.7777], ["O", 0.7094, 0.3814, 0.7983], ["O", 0.9164, 0.4691, 0.8626], ["O", 0.4864, 0.9888, 0.6393], ["Sn", 0.1589, 0.0096, 0.9359], ["O", 0.6896, 0.584, 0.8451], ["O", 0.4977, 0.5028, 0.9644], ["O", 0.4961, 0.3073, 0.9163], ["O", 0.8299, 0.3618, 0.691], ["O", 0.1802, 0.1484, 0.9017], ["O", 0.8273, 0.1691, 0.8729], ["Sn", 0.4664, 0.6711, 0.8992], ["O", 0.0031, 0.5102, 0.9638], ["O", 0.6426, 0.1649, 0.7309], ["O", 0.4892, 0.672, 0.853], ["O", 0.6074, 0.9559, 0.835], ["Al", 0.1847, 0.1652, 0.694], ["O", 0.4834, 0.4804, 0.6388], ["Sn", 0.3046, 0.4891, 0.6673], ["O", 0.0149, 0.0051, 0.9636], ["Al", 0.3676, 0.0332, 0.6649], ["O", 0.801, 0.4929, 0.9155], ["O", 0.3386, 0.9901, 0.7399], ["O", 0.2142, 0.1792, 0.7327], ["Al", 0.3787, 0.3281, 0.7479], ["O", 0.1439, 0.8275, 0.9613], ["O", 0.4766, 0.6646, 0.6908], ["Al", 0.7679, 0.1104, 0.7233], ["Sn", 0.1744, 0.6962, 0.7906], ["O", 0.014, 0.1172, 0.85], ["O", 0.9719, 0.6477, 0.6872], ["O", 0.6439, 0.1587, 0.9194], ["Al", 0.6483, 0.3105, 0.7073], ["O", 0.1908, 0.8578, 0.6374], ["O", 0.674, 0.4795, 0.6867], ["O", 0.6631, 0.8385, 0.9635], ["O", 0.975, 0.8366, 0.7376], ["Al", 0.338, 0.8318, 0.7268], ["Sn", 0.7992, 0.3162, 0.8961], ["Sn", 0.6335, 0.4948, 0.937], ["O", 0.6696, 0.366, 0.6376], ["Al", 0.8373, 0.4846, 0.6598], ["O", 0.5067, 0.0141, 0.9635], ["Sn", 0.7455, 0.4434, 0.839], ["Sn", 0.0257, 0.8324, 0.6619], ["O", 0.0089, 0.0214, 0.779], ["Sn", 0.401, 0.1758, 0.8819], ["O", 0.9829, 0.8247, 0.9123], ["O", 0.1933, 0.9025, 0.7929], ["O", 0.0117, 0.1403, 0.6914], ["O", 0.159, 0.3232, 0.7935], ["O", 0.1753, 0.6788, 0.8353]]}, "definitions": "The barrier for holes is the channel's valence edge less the insulator's, and that for electrons is the insulator's conduction edge less the channel's. By our own rule, the glass's valence edge passes over one filled level for every 20 anions, which in oxides usually puts it 0.2 to 0.7 eV under the highest, and with nitrogen can put it further. Its conduction edge passes over up to as many empty levels that are spread over fewer than ten atoms.", "run_times": ["r²SCAN and HSE06 on the channel's crystal (8 atoms): 8 s on 16 vCPUs (Intel Xeon).", "melt, quench and vibrations of the glass with PET-MAD, 6 runs (112 atoms): 1,920 to 2,768 s each on 4 vCPUs (AMD EPYC).", "r²SCAN relaxation of the glass in the DFT code, 6 runs (112 atoms): 139 to 294 s each on 16 vCPUs (AMD EPYC, Intel Xeon).", "levels of the glass in the DFT code, once with HSE06 and twice with dielectric-dependent PBE0, 6 runs (112 atoms): 239 to 422 s each on 16 vCPUs (AMD EPYC, Intel Xeon).", "melt and quench of the insulator on the channel with PET-MAD, 10 runs (292 atoms): 765 to 1,965 s each on 16 vCPUs (AMD EPYC, Intel Xeon).", "r²SCAN relaxation of the stack in the DFT code, 10 runs (388 atoms): 215 to 1,196 s each on 16 vCPUs (AMD EPYC, Intel Xeon)."]}